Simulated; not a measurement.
{"material": "amorphous SiO₂/largely crystalline HfO₂ with an oxide layer of 75% Al and 25% Lu", "family": "dipole layers between amorphous silica and largely crystalline hafnia", "design": {"dopant": "Al", "codopant": "Lu", "share": 25}, "added_cations_1e14_per_cm2": {"Al": 5.44, "Lu": 1.81}, "method": "Learned potentials made this structure. NEP89 quenched the two films, and PET-MAD relaxed them, and then, with every mass set to 25 u, melted the middle of the stack at 5000 K, held it at 3200 K for 4.5 ps, cooled it to 1400 K in 9 ps and then to 100 K, and relaxed it. r²SCAN at 500 eV (PAW, Γ point, dipole correction) then relaxed it for up to 12 steps, towards 0.12 eV/Å. Atoms tagged 0 stayed where the potentials put them, and those tagged 2 moved as one body. The undoped stacks' and crystalline oxides' values were calculated beforehand in the DFT code, with the same PAW files. A threshold shift is the vacuum step of a blank, which is the same stack with a layer of HfO₂, less this stack's.", "check_against_measurements": "This method missed its check: for six elements, differences between mean shifts were 0.32 V off, where 0.25 was allowed and predicting no change gives 0.44. That supports a large change's direction, and not its size. The other quantities are unchecked. Measured with Al alone, in other stacks: +40 mV for each 10¹⁴/cm² (Suarez-Segovia et al., IEEE Electron Device Letters), and +0.12 V for 0.56 nm of its oxide (Zheng et al., IEEE Transactions on Electron Devices, 2022). No measured shift was compared for Lu.", "limits": "There is no silicon channel, gate metal or fixed charge, and the layer was put at the interface by hand. The potentials have no explicit long-range electrostatics. PET-MAD's energies favour large dipoles more than r²SCAN's do, so it probably exaggerates differences between layers. The slab's free faces can set its gap. The melt's height is fixed by an assumed volume for each oxide, which the added thickness mostly repeats.", "note": "This is one small glass. Its step scatters from glass to glass by 0.6 to 1.2 V, depending on the layer, so only the mean of many is a prediction. A state's shares are as the DFT code divides it among the atoms, and another division would give other shares.", "zero_of_the_shifts": "The blank only adds HfO₂ to HfO₂, which should shift nothing, yet its vacuum step lies 0.26 ± 0.05 V from that of the stack with no layer, for an unknown cause. So the zero of these shifts is unsure by about that much, and those from the blank were mostly more negative than the measured ones. This layer's mean shift is negative from the blank and positive from the stack with no layer, so the calculation doesn't show which way it moves a threshold.", "threshold_shift_of_all_cells_V": {"mean": -0.041, "standard_error": 0.077, "cells": 127, "mean_from_the_stack_with_no_layer": 0.223}, "r2SCAN": {"vacuum_step_hafnia_less_silica_eV": -0.747, "slab_gap_eV": 4.061, "highest_filled_state_shares": {"Si": 0.03, "O": 0.87, "Hf": 0.0, "Lu": 0.09, "Al": 0.01}, "lowest_empty_state_shares": {"Si": 0.44, "O": 0.55, "Hf": 0.0, "Lu": 0.0, "Al": 0.0}, "threshold_shift_V": -0.501, "largest_force_left_eV_per_angstrom": 0.118, "dopants": {"Al": {"effective_coordination_number": 4.22, "oxygen_bond_angstrom": 1.8, "share_of_its_oxygens_on_Si": 0.48, "share_of_its_oxygens_on_Hf": 0.65}, "Lu": {"effective_coordination_number": 5.49, "oxygen_bond_angstrom": 2.202, "share_of_its_oxygens_on_Si": 0.5, "share_of_its_oxygens_on_Hf": 0.4}}, "Si_O_Si_bridges": 40, "oxygens_on_one_Si": 15, "O_O_bonds": 0}, "structure_from_the_learned_potentials": {"cell_angstrom": [10.5, 10.5, 28.0], "elements": "Si O O O O O O Si O Si O O Si O Si Si O O O O O O O Si O Si Si Si O Si O O Si O Si O O O Si Si O O O O O O Si Si O O O O O O Si Si O O O O O Si Si O O O O Si O Si O Si Hf O O Hf O O Hf Hf Hf O O Hf O O Hf O O O O O O Hf Hf O O Hf O O O O O O O O Hf O O Hf O O Hf Hf O O Hf O O O O O O Hf O Hf O O O Hf O O O Hf Hf Hf Hf O O O O O Hf Hf O O Lu Al O O O O O Lu O Al Al O O Al Al O O Al", "tags": "11101010101011101001100101010110001111101001011000011100110100110100000121111222111222112121221211121112111222122122121122212111121221212121222211111111111111111111", "positions_angstrom": [[9.205, 5.19, 15.474], [10.353, 9.644, 11.775], [1.643, 6.206, 10.57], [4.388, 4.452, 5.901], [8.29, 7.845, 11.372], [7.135, 4.186, 5.834], [9.98, 1.712, 11.308], [8.097, 5.47, 6.209], [6.346, 7.468, 15.594], [2.338, 1.19, 5.645], [6.338, 1.304, 9.676], [5.652, 2.505, 7.278], [5.307, 6.284, 8.856], [6.114, 6.54, 10.251], [7.398, 6.516, 11.313], [0.326, 8.301, 8.27], [8.062, 10.171, 10.418], [5.387, 7.601, 7.879], [7.51, 8.94, 6.812], [7.044, 0.786, 12.54], [2.761, 3.805, 11.133], [2.685, 3.723, 7.613], [7.8, 0.941, 7.403], [10.32, 2.87, 10.322], [9.202, 10.196, 5.257], [6.693, 0.317, 10.98], [0.176, 9.542, 5.588], [1.644, 4.91, 11.542], [9.549, 5.746, 5.508], [3.229, 2.242, 11.085], [5.481, 7.772, 13.017], [5.148, 8.707, 5.617], [6.307, 1.23, 8.05], [0.181, 9.492, 7.202], [9.19, 9.082, 10.818], [8.941, 3.15, 9.381], [8.284, 5.396, 10.489], [3.713, 6.182, 9.056], [8.412, 4.598, 9.181], [5.132, 10.328, 5.873], [3.648, 7.935, 10.919], [1.743, 5.409, 5.673], [5.978, 4.854, 8.115], [2.192, 1.251, 11.931], [0.517, 6.892, 7.48], [3.327, 1.873, 9.478], [2.686, 7.201, 9.868], [0.481, 6.482, 5.906], [0.49, 7.967, 5.12], [2.345, 2.781, 5.188], [3.814, 0.568, 5.328], [4.611, 2.03, 11.834], [9.713, 8.441, 9.39], [0.208, 4.207, 11.158], [2.765, 4.144, 6.043], [6.256, 7.944, 6.548], [7.312, 6.046, 12.826], [3.544, 9.358, 13.1], [8.501, 5.274, 7.785], [2.77, 6.824, 15.449], [6.557, 0.323, 5.21], [7.849, 10.387, 6.141], [7.146, 10.45, 13.991], [7.905, 9.051, 13.917], [1.267, 0.123, 5.016], [0.877, 2.585, 9.142], [5.297, 0.058, 7.499], [2.272, 2.344, 8.358], [1.971, 1.234, 7.229], [5.749, 4.013, 6.724], [7.004, 6.656, 5.929], [4.56, 8.669, 12.016], [9.836, 2.18, 22.549], [3.23, 0.982, 15.52], [6.782, 2.337, 17.241], [0.285, 5.624, 18.855], [9.641, 0.415, 18.98], [3.438, 3.929, 22.976], [1.996, 7.428, 21.454], [4.587, 5.678, 22.542], [5.61, 5.778, 18.886], [5.611, 10.227, 14.486], [9.606, 7.269, 18.668], [9.834, 5.68, 22.558], [5.836, 5.678, 20.957], [5.878, 0.427, 22.923], [0.356, 2.083, 18.869], [9.454, 2.24, 17.082], [8.687, 7.431, 22.984], [0.403, 1.364, 14.001], [8.69, 0.436, 22.984], [1.732, 0.475, 19.282], [8.688, 3.928, 22.979], [4.585, 9.175, 22.548], [0.145, 9.034, 18.771], [0.586, 9.173, 20.972], [6.955, 0.549, 19.253], [8.203, 3.881, 17.795], [5.265, 2.703, 14.848], [0.629, 3.931, 22.922], [6.913, 7.585, 19.138], [1.761, 3.754, 19.306], [9.682, 3.85, 19.183], [3.114, 9.176, 21.16], [9.212, 9.225, 17.173], [4.401, 0.482, 18.748], [0.536, 2.563, 15.452], [8.365, 2.181, 21.16], [0.63, 0.43, 22.922], [7.251, 7.43, 21.451], [1.756, 5.453, 17.52], [3.438, 7.428, 22.975], [9.837, 9.179, 22.559], [5.48, 9.206, 18.816], [8.364, 9.182, 21.173], [3.11, 5.678, 21.159], [8.16, 0.434, 17.536], [0.593, 2.179, 20.967], [4.471, 4.046, 19.423], [3.855, 2.743, 17.481], [0.584, 5.683, 20.97], [3.117, 2.177, 21.166], [5.879, 3.935, 22.923], [5.431, 2.298, 18.913], [3.439, 0.426, 22.978], [2.811, 0.246, 17.436], [1.37, 1.768, 17.107], [1.887, 5.411, 13.033], [2.392, 3.658, 15.242], [7.252, 0.431, 21.456], [1.619, 7.37, 19.283], [8.363, 5.681, 21.169], [5.878, 7.424, 22.918], [7.813, 7.618, 17.121], [7.249, 3.931, 21.45], [2.885, 7.26, 17.562], [4.585, 2.178, 22.555], [1.571, 9.095, 17.367], [5.839, 2.184, 20.972], [6.941, 3.837, 19.361], [0.628, 7.43, 22.932], [5.839, 9.174, 20.965], [2.0, 3.928, 21.45], [2.002, 0.427, 21.451], [7.754, 1.023, 15.13], [8.091, 3.946, 15.461], [4.491, 8.336, 14.918], [7.239, 7.384, 14.016], [4.054, 9.006, 17.038], [6.754, 9.418, 17.28], [4.182, 5.576, 17.477], [7.123, 5.63, 17.533], [5.467, 9.757, 11.19], [4.108, 0.873, 13.487], [1.82, 8.29, 9.016], [3.121, 4.257, 18.209], [6.895, 2.566, 15.412], [0.109, 4.626, 14.853], [9.618, 5.209, 17.068], [3.781, 2.667, 15.744], [1.95, 5.372, 14.75], [4.371, 7.494, 19.057], [8.667, 6.668, 15.172], [0.498, 0.725, 12.303]]}, "structure_after_r2SCAN": {"cell_angstrom": [10.5, 10.5, 28.0], "elements": "Si O O O O O O Si O Si O O Si O Si Si O O O O O O O Si O Si Si Si O Si O O Si O Si O O O Si Si O O O O O O Si Si O O O O O O Si Si O O O O O Si Si O O O O Si O Si O Si Hf O O Hf O O Hf Hf Hf O O Hf O O Hf O O O O O O Hf Hf O O Hf O O O O O O O O Hf O O Hf O O Hf Hf O O Hf O O O O O O Hf O Hf O O O Hf O O O Hf Hf Hf Hf O O O O O Hf Hf O O Lu Al O O O O O Lu O Al Al O O Al Al O O Al", "tags": "11101010101011101001100101010110001111101001011000011100110100110100000121111222111222112121221211121112111222122122121122212111121221212121222211111111111111111111", "positions_angstrom": [[8.49, 5.125, 15.215], [10.035, 9.547, 11.734], [1.392, 6.074, 10.241], [4.388, 4.452, 5.901], [8.351, 7.422, 11.221], [7.135, 4.186, 5.834], [9.687, 1.558, 10.916], [8.097, 5.47, 6.209], [5.67, 7.343, 15.399], [2.338, 1.19, 5.645], [6.267, 1.237, 9.669], [5.652, 2.505, 7.278], [5.203, 6.306, 8.83], [5.952, 6.576, 10.22], [7.218, 6.29, 11.251], [0.326, 8.301, 8.27], [7.676, 9.741, 10.393], [5.387, 7.601, 7.879], [7.51, 8.94, 6.812], [6.745, 0.662, 12.409], [2.413, 3.785, 11.059], [2.685, 3.723, 7.613], [7.8, 0.941, 7.403], [10.043, 2.771, 9.992], [9.202, 10.196, 5.257], [6.432, 0.13, 10.892], [0.176, 9.542, 5.588], [1.222, 4.856, 11.3], [9.549, 5.746, 5.508], [2.928, 2.25, 11.078], [5.111, 7.71, 12.892], [5.148, 8.707, 5.617], [6.307, 1.23, 8.05], [0.181, 9.492, 7.202], [8.983, 8.848, 10.752], [8.683, 3.037, 9.038], [7.751, 4.952, 10.461], [3.609, 6.108, 8.849], [7.986, 4.443, 9.016], [5.132, 10.328, 5.873], [3.484, 7.637, 10.826], [1.743, 5.409, 5.673], [5.978, 4.854, 8.115], [1.817, 1.244, 11.818], [0.517, 6.892, 7.48], [3.243, 1.853, 9.512], [2.536, 7.053, 9.7], [0.481, 6.482, 5.906], [0.49, 7.967, 5.12], [2.345, 2.781, 5.188], [3.814, 0.568, 5.328], [4.258, 2.042, 11.897], [9.649, 8.424, 9.316], [-0.174, 4.124, 10.861], [2.765, 4.144, 6.043], [6.256, 7.944, 6.548], [6.953, 5.952, 12.767], [3.078, 9.202, 12.847], [8.501, 5.274, 7.785], [2.056, 6.773, 15.17], [6.557, 0.323, 5.21], [7.849, 10.387, 6.141], [6.648, 10.339, 13.848], [7.415, 8.948, 13.805], [1.267, 0.123, 5.016], [0.782, 2.578, 8.984], [5.297, 0.058, 7.499], [2.272, 2.344, 8.358], [1.971, 1.234, 7.229], [5.749, 4.013, 6.724], [7.004, 6.656, 5.929], [4.224, 8.581, 11.864], [8.952, 2.106, 22.237], [2.534, 0.906, 15.251], [6.011, 2.269, 16.964], [-0.51, 5.536, 18.544], [8.817, 0.363, 18.719], [2.554, 3.855, 22.664], [1.111, 7.353, 21.142], [3.702, 5.603, 22.23], [4.813, 5.684, 18.571], [5.095, 10.11, 14.268], [8.812, 7.189, 18.32], [8.95, 5.605, 22.246], [4.952, 5.604, 20.645], [4.994, 0.353, 22.611], [-0.46, 2.019, 18.554], [8.689, 2.186, 16.832], [7.802, 7.356, 22.672], [-0.218, 1.346, 13.742], [7.805, 0.362, 22.672], [0.882, 0.37, 18.954], [7.803, 3.854, 22.667], [3.7, 9.101, 22.236], [-0.635, 8.995, 18.455], [-0.299, 9.098, 20.66], [6.098, 0.484, 18.961], [7.415, 3.802, 17.543], [4.549, 2.613, 14.629], [-0.255, 3.857, 22.61], [6.092, 7.51, 18.87], [0.924, 3.691, 18.972], [8.846, 3.779, 18.952], [2.229, 9.102, 20.848], [8.467, 9.2, 16.895], [3.569, 0.408, 18.444], [-0.24, 2.546, 15.181], [7.481, 2.106, 20.848], [-0.255, 0.355, 22.61], [6.367, 7.355, 21.139], [0.992, 5.398, 17.214], [2.553, 7.353, 22.663], [8.952, 9.105, 22.247], [4.675, 9.143, 18.501], [7.48, 9.107, 20.861], [2.226, 5.604, 20.847], [7.368, 0.377, 17.271], [-0.292, 2.104, 20.655], [3.623, 3.982, 19.14], [3.062, 2.68, 17.187], [-0.3, 5.608, 20.658], [2.232, 2.102, 20.854], [4.994, 3.86, 22.611], [4.598, 2.233, 18.61], [2.554, 0.351, 22.667], [2.02, 0.168, 17.124], [0.603, 1.704, 16.786], [1.276, 5.421, 12.778], [1.635, 3.606, 14.974], [6.368, 0.356, 21.144], [0.787, 7.303, 18.973], [7.479, 5.606, 20.857], [4.993, 7.35, 22.606], [7.103, 7.562, 16.924], [6.365, 3.857, 21.138], [2.098, 7.205, 17.275], [3.7, 2.104, 22.243], [0.801, 9.017, 17.048], [4.954, 2.11, 20.66], [6.083, 3.765, 19.056], [-0.256, 7.356, 22.62], [4.954, 9.1, 20.653], [1.116, 3.853, 21.138], [1.117, 0.352, 21.14], [7.13, 0.966, 14.986], [7.369, 3.886, 15.163], [3.853, 8.181, 14.707], [6.662, 7.323, 13.883], [3.302, 8.939, 16.725], [6.002, 9.345, 17.016], [3.416, 5.487, 17.156], [6.412, 5.558, 17.293], [5.074, 9.722, 11.054], [3.56, 0.733, 13.348], [1.81, 8.314, 8.978], [2.32, 4.196, 17.901], [6.186, 2.499, 15.153], [-0.614, 4.617, 14.531], [8.929, 5.008, 16.792], [3.026, 2.614, 15.458], [1.216, 5.329, 14.489], [3.56, 7.417, 18.739], [8.029, 6.647, 15.076], [0.095, 0.684, 12.096]]}, "run_times": ["melt and quench of 2 cells with the learned potential PET-MAD, 64 runs (164 atoms): 2,126 to 6,002 s each on 4 vCPUs (AMD EPYC, Intel Xeon).", "r²SCAN relaxation, 128 runs (164 atoms): 113 to 1,000 s each on 16 vCPUs (AMD EPYC, Intel Xeon).", "HSE06 single point, 4 runs (164 atoms): 379 to 558 s each on 16 vCPUs (AMD EPYC)."]}